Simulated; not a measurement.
{"formula": "ScMg2Ir", "space_group": "Cmcm", "property": "electric field gradients and quadrupole couplings", "method": {"name": "r²SCAN", "program": "dft", "known_error": "These runs use's own PAW data, which differ from the ground state's."}, "notes": ["The gradients are for atoms at rest. Vzz is the tensor's principal value of largest size. A coupling is the size of eQVzz/h, for the isotope's tabulated quadrupole moment Q (Stone, IAEA, INDC(NDS)-0833, 2021).", "Spin–orbit coupling is left out, which can move the gradients at and beside Ir. In our tests it moved some heavy elements' by next to nothing, and Bi's in Bi₂Se₃ by over half."], "caution": "Some of these results are doubtful; see the notes after them.", "structure": {"cell": {"a": 4.192, "b": 8.844, "c": 8.446}, "sites": [["Sc", "4c", 0, 0.0427, 0.25], ["Mg", "8f", 0, 0.3418, 0.065], ["Ir", "4c", 0, 0.7319, 0.25]], "relaxed_in": "r²SCAN", "starting_structure": "a calculated one from the Alexandria database"}, "values": {"sites": {"Sc": {"Vzz_1e21_V_per_m2": 5.95, "asymmetry": 0.67, "isotope": "45Sc", "quadrupole_coupling_size_MHz": 31.7, "highest_NQR_line_MHz": 6.47}, "Mg": {"Vzz_1e21_V_per_m2": -1.82, "asymmetry": 0.91, "isotope": "25Mg", "quadrupole_coupling_size_MHz": 8.75, "highest_NQR_line_MHz": 2.35}, "Ir": {"Vzz_1e21_V_per_m2": 14.8, "asymmetry": 0.75, "Vzz_axis": "along b (towards a neighbouring Sc)", "isotope": "191Ir", "quadrupole_coupling_size_MHz": 292, "highest_NQR_line_MHz": 159}}}, "ground_state": {"method": "r²SCAN", "program": "dft", "energy_above_hull_meV_per_atom": 68, "magnetic_order": "none"}, "notes_on_the_results": {"notes": ["By Löwdin's projections in the DFT code, Ir's d orbitals hold 8.55 electrons, and dxy + dx²−y² − (dxz + dyz)/2 − dz² is +0.09, with z along the axis of Vzz. These counts move charge from anions to cations, so they compare only between sites with like neighbours, and to about 0.03 electron. A positive imbalance makes Vzz more positive, but uneven p orbitals, which aren't counted, often outweigh it.", "The gradient at Ir is less sure than the known error says.", "At Sc and Mg, a coarser mesh of k-points may change the gradient by up to a quarter, or by 0.04 × 10²¹ V/m² where it is small.", "Where the asymmetry is near 1, Vzz's sign and axis say little."]}, "run_times": {"this_property": ["r²SCAN single point with electric field gradients (8 atoms, 2,880 k-points): 72 s on 4 vCPUs (Intel Xeon).", "r²SCAN single point with electric field gradients on a coarser k-mesh as a check (8 atoms, 1,296 k-points): 25 s on 4 vCPUs (Intel Xeon).", "r²SCAN single point (8 atoms, 576 k-points): 29 s on 4 vCPUs (Intel Xeon).", "Together these used 8.4 vCPU-minutes."]}}